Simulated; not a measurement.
{"material": "amorphous Sr₀.₈Ta₀.₂O₁.₁₁N₀.₁₂ on Si", "family": "amorphous insulators on silicon, germanium and other cubic channels", "design": {"channel": "Si", "host": "Sr", "guest": "Ta", "share": 0.2, "nitrogen": 0.1}, "what": "one cell of amorphous Sr₀.₈Ta₀.₂O₁.₁₁N₀.₁₂", "formula": "Sr36Ta9N5O51", "method": "Quenched from the melt with the learned potential PET-MAD, which also gave the vibrations, and relaxed with its cell in r²SCAN (our DFT code). The gap with vibrations is from one snapshot, so its difference from the gap at rest is noisy. A gap is at Γ. It passes over one filled level for every 20 anions, and up to as many empty ones that are spread over fewer than ten atoms. Our DFT code is version 0.2.0, and VASP is version 6.6.1, in our patched build r10. PET-MAD gives forces in two ways, as the gradient of its energy and by a quicker direct prediction, which needn't agree with it. This cell was quenched with the gradient, and the glasses in the method's own check against measurements with the direct forces. The optical permittivity is from r²SCAN in VASP.", "check_against_measurements": {"summary": "This method failed its check, against internal photoemission from one group on 12 channels and photoemission from seven groups on silicon. Between channels, a change in the insulator's conduction edge over the channel's valence edge was 0.68 eV off (root mean square), where 0.5 was allowed and predicting no change gives 0.70. A change of insulator was 0.69 eV off for electrons, against 0.64, and 0.87 for holes, against 0.92. Without silica, both were about twice as far off as predicting no change. Against internal photoemission, the conduction edges of insulators other than silica lay 0.5 eV too low on silicon, on average, and 0.5 eV too high on germanium. Barriers for holes were 0.7 eV too high on average, and Al₂O₃'s and HfO₂'s on silicon 0.9 to 2.3 eV too high. Nine of the alloy channels weren't compared, SiGe among them. The channel's gap, which the barrier for electrons subtracts, is unchecked, as are the density, the permittivity and the bonds.", "properties": {}}, "caveats": ["By our own rule, a cell is partly crystallised if its cations' strongest Bragg peak is over half a perfect crystal's. Glassy ones have 0.15 to 0.4 of it, and some lie between.", "The hybrid's gaps of these glasses can miss those of real films by about 2 eV either way. Silica's is 9.9 eV against a measured 8.9 (Afanas'ev and Stesmans, 2000)."], "quench_ps": 13.8, "partly_crystallised": false, "density_g_cm3": 5.003, "optical_permittivity_zz": 3.366, "gap_ev": {"r2scan": 2.792, "hse06": 3.612, "dielectric_dependent_pbe0": 4.723, "dielectric_dependent_pbe0_with_vibrations": 4.77}, "cations": {"Sr": {"anions_around": 5.472, "median_bond_angstrom": 2.514}, "Ta": {"anions_around": 4.889, "median_bond_angstrom": 1.923}}, "largest_force_left_ev_angstrom": 0.026, "structure_from_learned_potential": {"lattice_angstrom": [[12.354, 0.0, 0.0], [0.0, 12.354, 0.0], [0.0, 0.0, 12.354]], "sites_fractional": [["O", 0.323, 0.9684, 0.9946], ["O", 0.3485, 0.55, 0.8781], ["O", 0.0183, 0.3827, 0.3272], ["O", 0.3354, 0.7303, 0.4389], ["Sr", 0.6863, 0.0238, 0.5406], ["O", 0.2204, 0.3605, 0.4252], ["O", 0.9798, 0.1736, 0.7766], ["O", 0.2172, 0.4156, 0.1359], ["N", 0.0788, 0.0498, 0.9672], ["Sr", 0.8122, 0.1423, 0.2585], ["Sr", 0.0212, 0.7087, 0.8307], ["O", 0.0249, 0.359, 0.5543], ["O", 0.1788, 0.7004, 0.9844], ["Sr", 0.3129, 0.2791, 0.2461], ["O", 0.9607, 0.7502, 0.0206], ["O", 0.9595, 0.5375, 0.7526], ["Sr", 0.0467, 0.306, 0.1531], ["O", 0.8664, 0.9519, 0.3053], ["Ta", 0.5113, 0.2036, 0.4078], ["O", 0.8417, 0.7872, 0.7745], ["Sr", 0.5686, 0.6745, 0.1252], ["Sr", 0.412, 0.5439, 0.4366], ["Ta", 0.5237, 0.7219, 0.6558], ["Sr", 0.0354, 0.3661, 0.765], ["O", 0.379, 0.7039, 0.7121], ["Sr", 0.9207, 0.9608, 0.7665], ["Sr", 0.9619, 0.7522, 0.3484], ["Sr", 0.2175, 0.8019, 0.6051], ["O", 0.8646, 0.9855, 0.5819], ["O", 0.6203, 0.6478, 0.746], ["Sr", 0.9133, 0.9433, 0.0728], ["O", 0.3961, 0.4767, 0.6321], ["O", 0.8462, 0.0634, 0.9204], ["Sr", 0.8421, 0.5933, 0.1047], ["Sr", 0.3343, 0.7935, 0.899], ["O", 0.0137, 0.6238, 0.1929], ["Sr", 0.031, 0.5625, 0.5696], ["Sr", 0.6915, 0.6326, 0.3773], ["Sr", 0.247, 0.3474, 0.9513], ["Sr", 0.4849, 0.8467, 0.4033], ["O", 0.3244, 0.1967, 0.0571], ["Sr", 0.6864, 0.1789, 0.8765], ["N", 0.2224, 0.6933, 0.2109], ["O", 0.7652, 0.3851, 0.5876], ["Sr", 0.7887, 0.7871, 0.5942], ["Sr", 0.1605, 0.0558, 0.7289], ["Sr", 0.6813, 0.7825, 0.8821], ["Sr", 0.3175, 0.5726, 0.0797], ["O", 0.312, 0.1606, 0.8056], ["O", 0.7149, 0.9888, 0.1564], ["O", 0.6607, 0.1664, 0.3931], ["O", 0.5771, 0.8403, 0.2363], ["O", 0.2267, 0.4057, 0.7558], ["O", 0.7596, 0.486, 0.2575], ["O", 0.6909, 0.8619, 0.4179], ["O", 0.6986, 0.6227, 0.9846], ["N", 0.5114, 0.0873, 0.9218], ["O", 0.308, 0.9788, 0.6133], ["O", 0.4871, 0.491, 0.0727], ["O", 0.9316, 0.2031, 0.4178], ["Sr", 0.7754, 0.5153, 0.7378], ["Sr", 0.9936, 0.0178, 0.4459], ["O", 0.9222, 0.1715, 0.0969], ["O", 0.474, 0.3448, 0.3607], ["Sr", 0.8502, 0.4183, 0.4172], ["O", 0.0751, 0.8672, 0.1738], ["Ta", 0.0915, 0.7292, 0.109], ["Ta", 0.3004, 0.5404, 0.7347], ["Ta", 0.3644, 0.1053, 0.9404], ["O", 0.3141, 0.9007, 0.2935], ["Ta", 0.7266, 0.8801, 0.2676], ["Ta", 0.229, 0.7791, 0.3409], ["O", 0.0548, 0.3001, 0.9533], ["O", 0.5498, 0.6681, 0.517], ["O", 0.6708, 0.1492, 0.6851], ["O", 0.5017, 0.7925, 0.9871], ["O", 0.1301, 0.8823, 0.4152], ["O", 0.6597, 0.3709, 0.8242], ["O", 0.1379, 0.1638, 0.5331], ["Sr", 0.29, 0.2934, 0.6032], ["Sr", 0.4698, 0.0452, 0.6989], ["O", 0.1802, 0.62, 0.6906], ["O", 0.7848, 0.7472, 0.225], ["Ta", 0.0822, 0.2762, 0.4289], ["N", 0.5713, 0.865, 0.6499], ["Sr", 0.5978, 0.3252, 0.6497], ["O", 0.5259, 0.583, 0.2957], ["Sr", 0.8632, 0.2136, 0.6134], ["Sr", 0.5136, 0.9581, 0.0967], ["Sr", 0.2688, 0.0441, 0.433], ["Sr", 0.147, 0.521, 0.2969], ["N", 0.427, 0.1162, 0.3232], ["O", 0.459, 0.193, 0.5537], ["O", 0.0959, 0.8735, 0.7363], ["O", 0.8654, 0.6398, 0.4841], ["Sr", 0.5844, 0.4206, 0.2146], ["Ta", 0.9779, 0.1552, 0.9422], ["O", 0.1404, 0.1816, 0.3007], ["Sr", 0.5577, 0.5137, 0.9016], ["Sr", 0.1964, 0.0178, 0.141], ["O", 0.1247, 0.6685, 0.4232]]}, "structure_after_r2scan": {"lattice_angstrom": [[12.808, 0.11, 0.15], [0.11, 12.153, 0.28], [0.15, 0.28, 12.097]], "sites_fractional": [["O", 0.2969, 0.9667, 0.9799], ["O", 0.3504, 0.5246, 0.873], ["O", 0.0221, 0.381, 0.3224], ["O", 0.3365, 0.7511, 0.4131], ["Sr", 0.6761, 0.0247, 0.5561], ["O", 0.2211, 0.3621, 0.4202], ["O", 0.9704, 0.177, 0.7737], ["O", 0.2208, 0.4187, 0.1281], ["N", 0.066, 0.0267, 0.9351], ["Sr", 0.8392, 0.1374, 0.2801], ["Sr", 0.0179, 0.7109, 0.819], ["O", 0.0292, 0.3679, 0.5494], ["O", 0.1749, 0.6975, 0.9633], ["Sr", 0.3166, 0.2843, 0.2382], ["O", 0.9662, 0.755, 0.0103], ["O", 0.9601, 0.5399, 0.7528], ["Sr", 0.0565, 0.3089, 0.1488], ["O", 0.8688, 0.9391, 0.3325], ["Ta", 0.521, 0.197, 0.4189], ["O", 0.8315, 0.7841, 0.7782], ["Sr", 0.5758, 0.6678, 0.1342], ["Sr", 0.4103, 0.5615, 0.429], ["Ta", 0.5212, 0.7193, 0.6594], ["Sr", 0.0374, 0.3635, 0.7566], ["O", 0.3781, 0.6989, 0.7099], ["Sr", 0.9088, 0.9626, 0.7771], ["Sr", 0.967, 0.7579, 0.335], ["Sr", 0.2152, 0.8034, 0.5864], ["O", 0.847, 0.9947, 0.5955], ["O", 0.6142, 0.6339, 0.7464], ["Sr", 0.9076, 0.9359, 0.0795], ["O", 0.3895, 0.481, 0.6207], ["O", 0.8426, 0.0756, 0.9356], ["Sr", 0.8443, 0.6041, 0.1031], ["Sr", 0.3235, 0.798, 0.8829], ["O", 0.0203, 0.6147, 0.1789], ["Sr", 0.0396, 0.5708, 0.5685], ["Sr", 0.6959, 0.636, 0.3883], ["Sr", 0.2451, 0.3513, 0.943], ["Sr", 0.4902, 0.8657, 0.4061], ["O", 0.3111, 0.1901, 0.0585], ["Sr", 0.6732, 0.1691, 0.8923], ["N", 0.2234, 0.6943, 0.1943], ["O", 0.7674, 0.3969, 0.5938], ["Sr", 0.8028, 0.7945, 0.5887], ["Sr", 0.156, 0.0539, 0.7302], ["Sr", 0.669, 0.7821, 0.8703], ["Sr", 0.3316, 0.5812, 0.0682], ["O", 0.3116, 0.1658, 0.799], ["O", 0.7356, 0.011, 0.1764], ["O", 0.6696, 0.1816, 0.4049], ["O", 0.5876, 0.845, 0.2335], ["O", 0.2209, 0.4088, 0.7448], ["O", 0.7689, 0.4959, 0.2622], ["O", 0.6844, 0.8654, 0.4274], ["O", 0.6964, 0.6222, 0.985], ["N", 0.4959, 0.0696, 0.9285], ["O", 0.3039, 0.972, 0.6231], ["O", 0.492, 0.484, 0.0926], ["O", 0.9503, 0.1938, 0.4328], ["Sr", 0.7787, 0.515, 0.7541], ["Sr", 0.0012, 0.0033, 0.4865], ["O", 0.9644, 0.1427, 0.111], ["O", 0.469, 0.3242, 0.3433], ["Sr", 0.8654, 0.4335, 0.423], ["O", 0.0718, 0.8582, 0.1714], ["Ta", 0.0946, 0.7247, 0.095], ["Ta", 0.2996, 0.5411, 0.7288], ["Ta", 0.3552, 0.1034, 0.9383], ["O", 0.2996, 0.9186, 0.249], ["Ta", 0.729, 0.8886, 0.2751], ["Ta", 0.2275, 0.7915, 0.3165], ["O", 0.0626, 0.2872, 0.9476], ["O", 0.5413, 0.6824, 0.5131], ["O", 0.6722, 0.1521, 0.6979], ["O", 0.4582, 0.7572, 0.0059], ["O", 0.1394, 0.8956, 0.4021], ["O", 0.6602, 0.3657, 0.8396], ["O", 0.1486, 0.1649, 0.541], ["Sr", 0.2963, 0.2955, 0.599], ["Sr", 0.4585, 0.0444, 0.6993], ["O", 0.1818, 0.6298, 0.6915], ["O", 0.7935, 0.7605, 0.2208], ["Ta", 0.0877, 0.2751, 0.431], ["N", 0.566, 0.863, 0.6701], ["Sr", 0.6035, 0.333, 0.6583], ["O", 0.5468, 0.5729, 0.3094], ["Sr", 0.8517, 0.213, 0.6179], ["Sr", 0.4525, 0.9254, 0.1121], ["Sr", 0.2658, 0.0458, 0.425], ["Sr", 0.1515, 0.5205, 0.2926], ["N", 0.4563, 0.0744, 0.372], ["O", 0.4733, 0.2101, 0.5687], ["O", 0.0631, 0.8875, 0.6772], ["O", 0.8771, 0.6439, 0.4798], ["Sr", 0.6034, 0.4124, 0.228], ["Ta", 0.9799, 0.1474, 0.94], ["O", 0.1515, 0.1864, 0.3007], ["Sr", 0.5559, 0.5076, 0.9128], ["Sr", 0.1622, 0.0304, 0.1302], ["O", 0.1332, 0.6788, 0.4121]]}, "run_times": ["r²SCAN and HSE06 on the channel's crystal in our DFT code (8 atoms): 26 s on 16 vCPUs (Intel Xeon).", "melt and quench of the insulator on the channel with PET-MAD, 10 runs (215 atoms): 377 to 1,113 s each on 16 vCPUs (AMD EPYC, Intel Xeon).", "r²SCAN relaxation of the stack in our DFT code, 10 runs (215 atoms): 126 to 241 s each on 16 vCPUs (AMD EPYC, Intel Xeon).", "melt, quench and vibrations of the glass with PET-MAD, on its energy's gradient, 6 runs (101 atoms): 3,227 to 3,886 s each on 4 vCPUs (AMD EPYC).", "r²SCAN relaxation of the glass in our DFT code, 6 runs (101 atoms): 283 to 1,439 s each on 16 vCPUs (AMD EPYC, Intel Xeon).", "levels of the glass in our DFT code, once with HSE06 and twice with dielectric-dependent PBE0, 6 runs (101 atoms): 286 to 399 s each on 16 vCPUs (AMD EPYC)."]}